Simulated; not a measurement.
{"formula": "YCu3V4O12", "space_group": "C2/m", "property": "shifts of the vibrations at Γ with pressure", "method": {"name": "harmonic modes at Γ, from force constants by displacements in r²SCAN+U, in cells with 2% less and more volume, with the shape and atoms relaxed, in the same magnetic order", "program": "The DFT code, with our own scripts for the modes and their slopes", "known_error": "In our only test on a metal, Sb, the slope was nearly twice the measured one, while in 14 insulators without moments, half of 62 measured slopes, all under 10 cm⁻¹ per GPa, were met within 0.4."}, "notes": ["A Grüneisen parameter is −d ln ν/d ln V, and a slope is that times the frequency over the bulk modulus, both at zero pressure and 0 K.", "In our tests, two codes' Grüneisen parameters differed by up to 0.15 for lines above 170 cm⁻¹, and mostly by up to 0.4 for those from 90 to 150, and none under 90 was compared. For a line near 90 cm⁻¹ that pressure softens fast, they were −5.9 and −4.4.", "In our tests on 20 non-magnetic metals in r²SCAN, 1.5 times the k-points along each axis changed the highest line's Grüneisen parameter by 3% or less in 18, and by 10 and 14% in the other two.", "The k-points can move a metal's low modes far: in our tests a denser mesh raised one by half in one metal, and made a large imaginary one real in another.", "The remaining notes are on the crystal's structure and ground state.", "The crystal's structure is within 0.1 Å of space group Im-3.", "r²SCAN binds monovalent Cu in oxides too weakly against divalent Cu and the metal, by about 0.1 eV for each Cu atom in our test against measurement. So it makes Cu₂O unstable against CuO and Cu, though the real one is stable.", "r²SCAN+U can choose the wrong magnetic order, or give one to a crystal that really has none.", "With a U, an order of the d orbitals can distort a crystal far more than it really does."], "caution": "Some of these results are doubtful; see the notes after them.", "structure": {"cell": {"a": 10.331, "b": 7.304, "c": 7.287, "beta": 134.69}, "sites": [["Y", "2a", 0, 0, 0], ["Cu", "2b", 0, 0.5, 0], ["Cu", "2c", 0, 0, 0.5], ["Cu", "2d", 0, 0.5, 0.5], ["V", "4e", 0.25, 0.25, 0], ["V", "4f", 0.25, 0.25, 0.5], ["O", "4i", 0.298, 0, 0.4789], ["O", "4i", 0.2995, 0, 0.1247], ["O", "8j", 0.0021, 0.1777, 0.2999], ["O", "8j", 0.178, 0.2964, 0.1725]], "relaxed_in": "r²SCAN+U (U = 1 eV on V)", "starting_structure": "a calculated one from the Materials Cloud three-dimensional crystals database, as copied in the data set Massive Atomic Diversity"}, "values": {"highest_mode_slope_cm-1_per_GPa": 3.4, "highest_mode_gruneisen_parameter": 1.22, "least_gruneisen_parameter_of_modes_from_50_cm-1": 0.5, "modes": [{"frequency_cm-1": 96, "symmetry": "Bu", "allowed_in": "infrared", "gruneisen_parameter": 6.5, "slope_cm-1_per_GPa": 2.7, "kinetic_energy_and_motion": "Y 73%"}, {"frequency_cm-1": 100, "symmetry": "Au", "allowed_in": "infrared", "gruneisen_parameter": 6.0, "slope_cm-1_per_GPa": 2.6, "kinetic_energy_and_motion": "Y 69%, V 17%"}, {"frequency_cm-1": 105, "symmetry": "Bu", "allowed_in": "infrared", "gruneisen_parameter": 5.5, "slope_cm-1_per_GPa": 2.5, "kinetic_energy_and_motion": "Y 76%"}, {"frequency_cm-1": 124, "symmetry": "Bg", "allowed_in": "Raman", "gruneisen_parameter": 129.3, "slope_cm-1_per_GPa": 69.1, "kinetic_energy_and_motion": "O 100%; stretches V–O"}, {"frequency_cm-1": 132, "symmetry": "Bu", "allowed_in": "infrared", "gruneisen_parameter": 0.5, "slope_cm-1_per_GPa": 0.3, "kinetic_energy_and_motion": "Cu 86%"}, {"frequency_cm-1": 142, "symmetry": "Au", "allowed_in": "infrared", "gruneisen_parameter": 0.6, "slope_cm-1_per_GPa": 0.4, "kinetic_energy_and_motion": "Cu 84%"}, {"frequency_cm-1": 145, "symmetry": "Bu", "allowed_in": "infrared", "gruneisen_parameter": 0.5, "slope_cm-1_per_GPa": 0.3, "kinetic_energy_and_motion": "Cu 86%"}, {"frequency_cm-1": 160, "symmetry": "Au", "allowed_in": "infrared", "gruneisen_parameter": 2.2, "slope_cm-1_per_GPa": 1.5, "kinetic_energy_and_motion": "V 71%, Cu 19%"}, {"frequency_cm-1": 166, "symmetry": "Au", "allowed_in": "infrared", "gruneisen_parameter": 1.3, "slope_cm-1_per_GPa": 0.9, "kinetic_energy_and_motion": "V 60%, Cu 25%"}, {"frequency_cm-1": 170, "symmetry": "Bu", "allowed_in": "infrared", "gruneisen_parameter": 1.15, "slope_cm-1_per_GPa": 0.8, "kinetic_energy_and_motion": "Cu 77%"}, {"frequency_cm-1": 175, "symmetry": "Bu", "allowed_in": "infrared", "gruneisen_parameter": 0.95, "slope_cm-1_per_GPa": 0.7, "kinetic_energy_and_motion": "Cu 75%, O 16%"}, {"frequency_cm-1": 189, "symmetry": "Au", "allowed_in": "infrared", "gruneisen_parameter": 1.51, "slope_cm-1_per_GPa": 1.2, "kinetic_energy_and_motion": "V 59%, Cu 32%"}, {"frequency_cm-1": 214, "symmetry": "Bu", "allowed_in": "infrared", "gruneisen_parameter": 1.51, "slope_cm-1_per_GPa": 1.4, "kinetic_energy_and_motion": "V 43%, Cu 33%, O 20%"}, {"frequency_cm-1": 222, "symmetry": "Au", "allowed_in": "infrared", "gruneisen_parameter": 1.61, "slope_cm-1_per_GPa": 1.6, "kinetic_energy_and_motion": "V 82%"}, {"frequency_cm-1": 227, "symmetry": "Au", "allowed_in": "infrared", "gruneisen_parameter": 1.44, "slope_cm-1_per_GPa": 1.4, "kinetic_energy_and_motion": "V 49%, Cu 34%, O 16%"}, {"frequency_cm-1": 231, "symmetry": "Bu", "allowed_in": "infrared", "gruneisen_parameter": 1.62, "slope_cm-1_per_GPa": 1.6, "kinetic_energy_and_motion": "V 43%, Cu 40%"}, {"frequency_cm-1": 274, "symmetry": "Bu", "allowed_in": "infrared", "gruneisen_parameter": 1.86, "slope_cm-1_per_GPa": 2.2, "kinetic_energy_and_motion": "O 65%, V 27%"}, {"frequency_cm-1": 280, "symmetry": "Au", "allowed_in": "infrared", "gruneisen_parameter": 1.59, "slope_cm-1_per_GPa": 1.9, "kinetic_energy_and_motion": "O 63%, V 33%"}, {"frequency_cm-1": 282, "symmetry": "Bu", "allowed_in": "infrared", "gruneisen_parameter": 1.61, "slope_cm-1_per_GPa": 1.9, "kinetic_energy_and_motion": "O 60%, V 25%, Cu 15%"}, {"frequency_cm-1": 284, "symmetry": "Bg", "allowed_in": "Raman", "gruneisen_parameter": 1.45, "slope_cm-1_per_GPa": 1.8, "kinetic_energy_and_motion": "O 100%"}, {"frequency_cm-1": 288, "symmetry": "Ag", "allowed_in": "Raman", "gruneisen_parameter": 1.12, "slope_cm-1_per_GPa": 1.4, "kinetic_energy_and_motion": "O 100%"}, {"frequency_cm-1": 290, "symmetry": "Bg", "allowed_in": "Raman", "gruneisen_parameter": 1.14, "slope_cm-1_per_GPa": 1.4, "kinetic_energy_and_motion": "O 100%"}, {"frequency_cm-1": 291, "symmetry": "Ag", "allowed_in": "Raman", "gruneisen_parameter": 0.82, "slope_cm-1_per_GPa": 1.0, "kinetic_energy_and_motion": "O 100%"}, {"frequency_cm-1": 301, "symmetry": "Ag", "allowed_in": "Raman", "gruneisen_parameter": 0.92, "slope_cm-1_per_GPa": 1.2, "kinetic_energy_and_motion": "O 100%"}, {"frequency_cm-1": 311, "symmetry": "Au", "allowed_in": "infrared", "gruneisen_parameter": 2.11, "slope_cm-1_per_GPa": 2.8, "kinetic_energy_and_motion": "O 60%, V 24%, Cu 16%"}, {"frequency_cm-1": 316, "symmetry": "Bu", "allowed_in": "infrared", "gruneisen_parameter": 1.61, "slope_cm-1_per_GPa": 2.2, "kinetic_energy_and_motion": "O 60%, V 24%, Cu 16%"}, {"frequency_cm-1": 323, "symmetry": "Bu", "allowed_in": "infrared", "gruneisen_parameter": 1.93, "slope_cm-1_per_GPa": 2.7, "kinetic_energy_and_motion": "O 54%, V 28%, Cu 18%"}, {"frequency_cm-1": 340, "symmetry": "Bg", "allowed_in": "Raman", "gruneisen_parameter": 1.78, "slope_cm-1_per_GPa": 2.6, "kinetic_energy_and_motion": "O 100%; stretches Cu–O"}, {"frequency_cm-1": 374, "symmetry": "Bu", "allowed_in": "infrared", "gruneisen_parameter": 1.65, "slope_cm-1_per_GPa": 2.7, "kinetic_energy_and_motion": "V 55%, O 31%"}, {"frequency_cm-1": 379, "symmetry": "Bg", "allowed_in": "Raman", "gruneisen_parameter": 2.23, "slope_cm-1_per_GPa": 3.6, "kinetic_energy_and_motion": "O 100%; stretches Cu–O"}, {"frequency_cm-1": 380, "symmetry": "Au", "allowed_in": "infrared", "gruneisen_parameter": 1.89, "slope_cm-1_per_GPa": 3.1, "kinetic_energy_and_motion": "V 56%, O 28%"}, {"frequency_cm-1": 389, "symmetry": "Bu", "allowed_in": "infrared", "gruneisen_parameter": 1.86, "slope_cm-1_per_GPa": 3.1, "kinetic_energy_and_motion": "V 52%, O 30%, Cu 15%"}, {"frequency_cm-1": 391, "symmetry": "Ag", "allowed_in": "Raman", "gruneisen_parameter": 2.01, "slope_cm-1_per_GPa": 3.4, "kinetic_energy_and_motion": "O 100%; stretches Cu–O"}, {"frequency_cm-1": 415, "symmetry": "Au", "allowed_in": "infrared", "gruneisen_parameter": 1.56, "slope_cm-1_per_GPa": 2.8, "kinetic_energy_and_motion": "V 47%, O 37%"}, {"frequency_cm-1": 417, "symmetry": "Bu", "allowed_in": "infrared", "gruneisen_parameter": 1.53, "slope_cm-1_per_GPa": 2.8, "kinetic_energy_and_motion": "V 48%, O 35%"}, {"frequency_cm-1": 427, "symmetry": "Bu", "allowed_in": "infrared", "gruneisen_parameter": 1.53, "slope_cm-1_per_GPa": 2.8, "kinetic_energy_and_motion": "V 53%, O 34%"}, {"frequency_cm-1": 438, "symmetry": "Ag", "allowed_in": "Raman", "gruneisen_parameter": 1.65, "slope_cm-1_per_GPa": 3.1, "kinetic_energy_and_motion": "O 100%"}, {"frequency_cm-1": 443, "symmetry": "Au", "allowed_in": "infrared", "gruneisen_parameter": 2.52, "slope_cm-1_per_GPa": 4.8, "kinetic_energy_and_motion": "O 85%; stretches V–O"}, {"frequency_cm-1": 460, "symmetry": "Bu", "allowed_in": "infrared", "gruneisen_parameter": 1.85, "slope_cm-1_per_GPa": 3.7, "kinetic_energy_and_motion": "O 80%, V 17%; stretches Cu–O and V–O"}, {"frequency_cm-1": 478, "symmetry": "Ag", "allowed_in": "Raman", "gruneisen_parameter": 1.02, "slope_cm-1_per_GPa": 2.1, "kinetic_energy_and_motion": "O 100%"}, {"frequency_cm-1": 479, "symmetry": "Au", "allowed_in": "infrared", "gruneisen_parameter": 2.72, "slope_cm-1_per_GPa": 5.6, "kinetic_energy_and_motion": "O 96%; stretches V–O"}, {"frequency_cm-1": 479, "symmetry": "Bu", "allowed_in": "infrared", "gruneisen_parameter": 1.54, "slope_cm-1_per_GPa": 3.2, "kinetic_energy_and_motion": "O 74%, V 22%; stretches V–O"}, {"frequency_cm-1": 497, "symmetry": "Au", "allowed_in": "infrared", "gruneisen_parameter": 1.89, "slope_cm-1_per_GPa": 4.1, "kinetic_energy_and_motion": "O 81%, V 17%; stretches V–O"}, {"frequency_cm-1": 506, "symmetry": "Au", "allowed_in": "infrared", "gruneisen_parameter": 2.47, "slope_cm-1_per_GPa": 5.4, "kinetic_energy_and_motion": "O 95%; stretches V–O"}, {"frequency_cm-1": 508, "symmetry": "Bu", "allowed_in": "infrared", "gruneisen_parameter": 1.17, "slope_cm-1_per_GPa": 2.6, "kinetic_energy_and_motion": "O 70%, V 26%"}, {"frequency_cm-1": 510, "symmetry": "Ag", "allowed_in": "Raman", "gruneisen_parameter": 1.4, "slope_cm-1_per_GPa": 3.1, "kinetic_energy_and_motion": "O 100%; stretches V–O and Cu–O"}, {"frequency_cm-1": 513, "symmetry": "Bg", "allowed_in": "Raman", "gruneisen_parameter": 2.5, "slope_cm-1_per_GPa": 5.5, "kinetic_energy_and_motion": "O 100%; stretches V–O"}, {"frequency_cm-1": 519, "symmetry": "Au", "allowed_in": "infrared", "gruneisen_parameter": 1.31, "slope_cm-1_per_GPa": 2.9, "kinetic_energy_and_motion": "O 77%, V 17%; stretches Cu–O"}, {"frequency_cm-1": 526, "symmetry": "Ag", "allowed_in": "Raman", "gruneisen_parameter": 1.32, "slope_cm-1_per_GPa": 3.0, "kinetic_energy_and_motion": "O 100%; stretches Cu–O"}, {"frequency_cm-1": 533, "symmetry": "Bu", "allowed_in": "infrared", "gruneisen_parameter": 1.66, "slope_cm-1_per_GPa": 3.8, "kinetic_energy_and_motion": "O 83%; stretches V–O"}, {"frequency_cm-1": 549, "symmetry": "Ag", "allowed_in": "Raman", "gruneisen_parameter": 1.2, "slope_cm-1_per_GPa": 2.8, "kinetic_energy_and_motion": "O 100%; stretches Cu–O"}, {"frequency_cm-1": 558, "symmetry": "Bg", "allowed_in": "Raman", "gruneisen_parameter": 2.08, "slope_cm-1_per_GPa": 5.0, "kinetic_energy_and_motion": "O 100%; stretches V–O"}, {"frequency_cm-1": 572, "symmetry": "Au", "allowed_in": "infrared", "gruneisen_parameter": 1.65, "slope_cm-1_per_GPa": 4.1, "kinetic_energy_and_motion": "O 96%; stretches V–O"}, {"frequency_cm-1": 575, "symmetry": "Bu", "allowed_in": "infrared", "gruneisen_parameter": 1.43, "slope_cm-1_per_GPa": 3.5, "kinetic_energy_and_motion": "O 93%; stretches V–O and Cu–O"}, {"frequency_cm-1": 583, "symmetry": "Bu", "allowed_in": "infrared", "gruneisen_parameter": 1.51, "slope_cm-1_per_GPa": 3.8, "kinetic_energy_and_motion": "O 90%; stretches Cu–O and V–O"}, {"frequency_cm-1": 621, "symmetry": "Ag", "allowed_in": "Raman", "gruneisen_parameter": 1.37, "slope_cm-1_per_GPa": 3.7, "kinetic_energy_and_motion": "O 100%; stretches V–O"}, {"frequency_cm-1": 651, "symmetry": "Bg", "allowed_in": "Raman", "gruneisen_parameter": 1.22, "slope_cm-1_per_GPa": 3.4, "kinetic_energy_and_motion": "O 100%; stretches V–O"}], "bulk_modulus_GPa": 232, "percent_change_of_axes_for_1_percent_of_volume": {"a": 0.32, "b": 0.33, "c": 0.33}}, "ground_state": {"method": "r²SCAN+U", "program": "dft", "energy_above_hull_meV_per_atom": 41, "magnetic_order": "ferrimagnetic"}, "notes_on_the_results": {"notes": ["The line at 124 cm⁻¹ would turn imaginary within the range of volume, so its slope holds only close to the relaxed crystal.", "If it's really a metal, free electrons largely hide the infrared lines.", "A separate calculation of its harmonic spectrum, by frozen waves, found no imaginary mode at its own wavevectors.", "The remaining notes are on the crystal's structure and ground state.", "The crystal's relaxation began in space group Im-3 with 20 atoms in the primitive cell, and didn't keep that symmetry.", "The crystal comes out as a metal with its U, which suits insulators: a U favours moments, and an order of charges or orbitals that would open a gap can be missed."]}, "run_times": {"this_property": ["r²SCAN+U relaxation in a fixed cell, 7 runs (20 atoms, 500 k-points, spin-polarised): from 69 s (1 step) to 3.0 min (5 steps) on 16 vCPUs (AMD EPYC), summing to 14 min.", "r²SCAN+U finite-difference Γ-point phonons with their ground state, 3 runs (20 atoms, 500 k-points, spin-polarised): 64 to 65 min each on 16 vCPUs (AMD EPYC), summing to 3.2 h.", "Together these used 55 vCPU-hours."]}}